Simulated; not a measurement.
{"formula": "Ru2CrSi", "space_group": "Fm-3m", "property": "Bader charges", "method": {"name": "r²SCAN, with Bader's analysis of the density", "program": "our DFT code", "known_error": "In our tests on over 100 crystals, our DFT code's and VASP's mean charges of an element differed by 0.01 e in the median, and by about 0.3 e at most, in perchlorates, where our DFT code's match a calculation with all the electrons."}, "notes": ["A Bader charge is not an oxidation state: in a salt it's usually smaller, and in an alloy it also counts how the atoms share the space.", "Our own script averages the atoms' charges, and gives any maximum of the density on a bond between two like atoms of a non-metal or metalloid to those atoms.", "The remaining notes are on the crystal's structure and ground state.", "In an intermetallic compound, boride, carbide or silicide of a transition metal, the gap in r²SCAN can be too wide as well as too narrow.", "r²SCAN can choose the wrong magnetic order, or give one to a crystal that really has none."], "structure": {"cell": {"a": 5.879}, "sites": [["Ru", "8c", 0.25, 0.25, 0.25], ["Cr", "4a", 0, 0, 0], ["Si", "4b", 0.5, 0.5, 0.5]], "relaxed_in": "r²SCAN", "starting_structure": "a calculated one from the Materials Project"}, "values": {"mean_charges_e": {"Ru": -0.72, "Cr": 0.97, "Si": 0.46}, "mean_basin_volumes_Å3": {"Ru": 15.5, "Cr": 8.9, "Si": 10.8}}, "ground_state": {"method": "r²SCAN", "program": "our DFT code", "energy_above_hull_meV_per_atom": 0, "magnetic_order": "antiferromagnetic"}, "run_times": {"this_property": ["Our DFT code, r²SCAN single point with Bader charges (16 atoms, 256 k-points, spin-polarised): 34 s on 16 vCPUs (Intel Xeon)."]}}